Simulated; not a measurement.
{"formula": "Zn2P2S6", "space_group": "R-3", "property": "relaxed structure and formation energy", "method": {"name": "r²SCAN+rVV10", "program": "dft", "known_error": "On layered crystals in our tests, it missed measured formation enthalpies by 0.08 eV per atom and volumes by 1.9% on average. Its competing phases and elements may have used any of our builds. Put on one zero, their energies agreed within 0.13 meV per atom in nine of ten, but about one magnetic run in fifty ended in another state."}, "notes": ["A learned potential took the relaxation's first steps, and DFT finished it. No distortion of lower symmetry was looked for, except any that an order of spins or orbitals brings, so the crystal may be unstable against one.", "The hull is built from a list of measured and predicted phases of these elements, in the same method. Most of those were relaxed by a learned potential and then loosely by DFT, which in a few left the potential's cell as it was.", "The formation energy is relative to hcp Zn, black P (measured enthalpies usually start from red P or else from white P, which lies higher) and orthorhombic S₈.", "The gap in r²SCAN+rVV10 is typically 20 to 30% too narrow, by our tests."], "values": {"formation_energy_eV_per_atom": -0.531, "energy_above_hull_meV_per_atom": 0, "cohesive_energy_eV_per_atom": 3.42, "band_gap_eV": 2.54, "gap_is_direct": false, "least_direct_gap_eV": 2.89, "density_g_per_cm3": 3.25, "volume_Å3_per_atom": 19.7, "magnetic_order": "none", "dimensions_of_bonding": 2, "is_polar": false, "nearest_neighbours_Å": {"P–S": 2.03, "Zn–S": 2.55}, "neighbours": {"Zn": "6 S at 2.55 Å [ZnS₆ octahedron, angles 85 to 95°]", "P": "3 S at 2.03 Å and 1 P at 2.19 Å", "S": "1 P at 2.03 Å and 2 Zn at 2.55 Å"}, "shortest_distances_of_other_pairs_Å": {"Zn–Zn": 3.43}, "lowest_mixture_of_other_formulas": [{"formula": "Zn3P2S8", "space_group": "P-4n2", "share_of_atoms": 0.433, "formation_energy_eV_per_atom": -0.581, "structure_is_from": "the Materials Project"}, {"formula": "P4S7", "space_group": "P2_1/c", "share_of_atoms": 0.367, "formation_energy_eV_per_atom": -0.223, "structure_is_from": "the Materials Project"}, {"formula": "ZnS", "space_group": "F-43m", "share_of_atoms": 0.2, "formation_energy_eV_per_atom": -0.973, "structure_is_from": "the Materials Project"}], "energy_above_that_mixture_meV_per_atom": -3}, "measured": ["Measured on ZnPS3 (C2/m): band gap 3.5 eV.", "Measured on ZnPS3 (C2/m): band gap 3.4 eV.", "Measured on ZnPS3 (monoclinic, C2/m): density 3.24 g/cm³ (calculated from X-ray cell).", "Measured on ZnPS3 (monoclinic, C2/m): density 3.18 g/cm³.", "Measured on ZnPS3 (monoclinic, C2/m): density 3.24 g/cm³ (calculated from lattice parameters, X-ray).", "Measured on ZnPS3 (C2/m): optical gap 3.4 eV."], "structure": {"cell": {"a": 5.946, "c": 19.301}, "sites": [["Zn", "6c", 0, 0, 0.167], ["P", "6c", 0, 0, 0.4431], ["S", "18f", 0.0009, 0.3315, 0.5827]], "relaxed_in": "r²SCAN+rVV10", "before_relaxation": {"source": "a calculated one from the Open Quantum Materials Database", "space_group": "R-3", "cell": {"a": 5.989, "c": 20.387}, "sites": [["Zn", "6c", 0, 0, 0.1678], ["P", "6c", 0, 0, 0.4458], ["S", "18f", 0.0023, 0.3308, 0.5792]]}}, "notes_on_the_results": {"notes": ["Through its 6 S, Zn shares edges with 3 Zn, and corners with 6 P. Through its 3 S, P shares corners with 6 Zn.", "The strongest bonds, judged by their lengths, form layers, and the shortest contact between those is S–S at 3.80 Å.", "Another structure of this formula, one from the Materials Project in space group C2/m, is level with the crystal, and has nearly the same volume.", "No moments survive from a start with parallel spins.", "The band gap is indirect, from a point near k = (0.68, −0.34, 0.28) to Γ. The least direct gap lies at a point near k = (0.36, 0.29, 0.02). Here k is in the reciprocal axes of the conventional cell."]}, "run_times": {"relaxation_and_ground_state": ["The learned potential PET-MAD, first guess at the structure, which DFT may not use (10 atoms): 12 s on 4 vCPUs (Intel Xeon).", "r²SCAN+rVV10 single point (10 atoms, 4×4×4 k-mesh, spin-polarised): 8 s on 4 vCPUs (AMD EPYC).", "r²SCAN+rVV10 relaxation, 2 runs (10 atoms): 7 s (200 k-points, 2 steps) and 10 s (4×4×4 k-mesh, 7 steps) on 16 vCPUs (AMD EPYC).", "r²SCAN+rVV10 single point with band energies (10 atoms, 4×4×4 k-mesh, bands at 64 k-points): 5 s on 16 vCPUs (AMD EPYC).", "r²SCAN+rVV10 single point with band energies, 2 runs (10 atoms, 4×4×4 k-mesh): 7 s (bands at 30 k-points) and 8 s (bands at 33 k-points) on 4 vCPUs (AMD EPYC).", "Together these used 8.2 vCPU-minutes."]}}